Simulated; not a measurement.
{"formula": "NdB6", "space_group": "Pm-3m", "property": "the elastic constants, and the bulk, shear and Young's moduli", "method": {"name": "small strains, starting from the crystal as relaxed in rVV10", "program": "VASP 6.6.1", "run_in": "rVV10", "as_run": ["VASP strained the relaxed crystal, in rVV10."], "in_general": "The cell is strained slightly along each independent direction, its atoms are relaxed, and the elastic constants are read from the stresses, in the ground state's own method and magnetic order. The moduli are Hill's means for a dense polycrystal at 0 K. They say how a perfect crystal gives at first, and nothing of when it yields or breaks. Our DFT code, VASP or ABINIT gives the forces and stresses, and our own scripts fit the constants to them. Outside our DFT code they also relax the atoms, and they correct VASP's stress for its cutoff.", "caveats": ["Our PAW files hold the 4f electrons of Nd in the core, as those of a trivalent ion, so its 4f moments and levels are left out unless a method treats that shell by name."]}, "notes": ["VASP strained the relaxed crystal, in rVV10."], "structure": {"cell": {"a": 4.141}, "sites": [["Nd", "1a", 0, 0, 0], ["B", "6f", 0.1999, 0.5, 0.5]], "relaxed_in": "rVV10", "starting_structure": "a measured one from the Crystallography Open Database"}, "values": {"bulk_modulus_in_GPa": 175, "shear_modulus_in_GPa": 109, "Young's_modulus_in_GPa": 272}, "notes_on_the_results": {"notes": ["Elastic constants in GPa (atoms relaxed under strains of about 2%): C₁₁ = 456, C₁₂ = 33.8, C₄₄ = 68.1.", "A polycrystal, by Hill's mean: bulk modulus 175 GPa, shear modulus 109 GPa, Young's modulus 272 GPa, Poisson's ratio 0.24."]}, "run_times": {"this_calculation": ["The learned potential PET-OMat, finite-difference Hessian to precondition DFT's relaxation, 2 runs (7 atoms): 11 to 12 s each on 4 vCPUs (AMD EPYC).", "VASP, rVV10 relaxation in a fixed cell for the elastic constants, 2 runs (7 atoms, 16×16×16 k-mesh, 3 steps): 3.7 to 4.3 min each on 16 vCPUs (AMD EPYC).", "Together these used 2.2 vCPU-hours."]}}